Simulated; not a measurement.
{"series": "on AlN(10-10), with one NH₂ on each top Al and one H on each top N: AlL₃ binds at N–H and loses L as HL", "what_changes": "the ligand L", "about": "These values are gathered from the members' own records, and the series may have further members that aren't given here. A pair of members is compared in the methods that have both. The methods disagree on it if two put it in opposite orders, each by more than any stated margin, and it's otherwise too close to tell if one is within that margin. Signs are counted likewise. A percentage is null where the mean size is within the margin. Agreement between methods doesn't show that they're right.", "quantities": [{"quantity": "the adsorption energy, in eV", "methods_and_checks": ["Plane-wave PAW DFT on slabs in VASP 6.6.1, with no zero-point terms. A learned potential proposed the structures, r²SCAN+rVV10 converged them, and any other method is a single point on those. This sort of step missed our check against measurements. Against 4 measured apparent activation energies, of silanes with silica's OH and of water with Al–CH₃, with zero-point terms added, r²SCAN+rVV10 was off by 0.27 eV on average (31% of their mean size), and too low in 2. On the same structures the error was 0.26 eV (30%) in HSE06-D3(BJ), 0.28 eV (33%) in rev-vdW-DF2, 0.48 eV (56%) in RPBE. Of 5 differences over 0.3 eV between those cases, r²SCAN+rVV10 had the right sign in 3, and was off by 0.45 eV (55%) on average. One reference was measured in supercritical CO₂, and one is our slope through two measured rates. No barrier of a metal precursor, or on a nitride, was checked. As a rough test of energies, one molecule's ligand exchanges in r²SCAN+rVV10 released this share of a whole cycle's measured heat, which includes the film's condensation: 72% for Al₂O₃. These checks, and any counts of repeated searches, are from calculations in our DFT code, another code. On our DFT code's structures for 81 cases, VASP's barriers and energies differed from that code's by a mean 0.016 eV in r²SCAN+rVV10 (1.4% of their mean size), by 0.009 eV or less in HSE06-D3(BJ) and RPBE (under 1%), and by 0.031 eV in rev-vdW-DF2 (3%). In the 38 quickest of 64 cases that were repeated whole, r²SCAN+rVV10's values differed by a median 0.013 eV (1%). But three of those searches ended with another path or site, and had values up to fourfold, or 1.5 eV, apart. RPBE has no dispersion term, so can put a state that dispersion binds, as it does a large adsorbed molecule, far too high. The methods' agreement is therefore also counted without it."], "members": [{"member": "NMe₂ (monomer)", "note": "Its own record lists a doubt. Its largest rise ends at a product far above its lowest.", "r²SCAN+rVV10": -1.51, "HSE06-D3(BJ)": -1.57, "rev-vdW-DF2": -1.26, "RPBE": 0.58}, {"member": "iBu", "note": "Its own record lists a doubt.", "r²SCAN+rVV10": -2.03, "HSE06-D3(BJ)": -2.12, "rev-vdW-DF2": -1.79, "RPBE": 0.46}], "agreement": {"margin": 0.03, "all methods but RPBE": {"on_each_member's_sign": {"agree": 2, "disagree": 0}, "on_each_pair's_order": {"agree": 1, "disagree": 0}}, "all methods": {"on_each_member's_sign": {"agree": 0, "disagree": 2}, "on_each_pair's_order": {"agree": 1, "disagree": 0}}, "HSE06-D3(BJ) against r²SCAN+rVV10": {"on_each_member's_sign": {"agree": 2, "disagree": 0}, "on_each_pair's_order": {"agree": 1, "disagree": 0}, "mean_difference": -0.075, "mean_absolute_difference_as_percent_of_the_mean_size": 4.2, "mean_absolute_difference_in_changes_between_members_as_percent_of_their_mean_size": 5.8}, "rev-vdW-DF2 against r²SCAN+rVV10": {"on_each_member's_sign": {"agree": 2, "disagree": 0}, "on_each_pair's_order": {"agree": 1, "disagree": 0}, "mean_difference": 0.245, "mean_absolute_difference_as_percent_of_the_mean_size": 13.8, "mean_absolute_difference_in_changes_between_members_as_percent_of_their_mean_size": 1.9}, "RPBE against r²SCAN+rVV10": {"on_each_member's_sign": {"agree": 0, "disagree": 2}, "on_each_pair's_order": {"agree": 1, "disagree": 0}, "mean_difference": 2.29, "mean_absolute_difference_as_percent_of_the_mean_size": 129.4, "mean_absolute_difference_in_changes_between_members_as_percent_of_their_mean_size": 76.9}}}, {"quantity": "the reaction energy, in eV", "methods_and_checks": ["Plane-wave PAW DFT on slabs in VASP 6.6.1, with no zero-point terms. A learned potential proposed the structures, r²SCAN+rVV10 converged them, and any other method is a single point on those. This sort of step missed our check against measurements. Against 4 measured apparent activation energies, of silanes with silica's OH and of water with Al–CH₃, with zero-point terms added, r²SCAN+rVV10 was off by 0.27 eV on average (31% of their mean size), and too low in 2. On the same structures the error was 0.26 eV (30%) in HSE06-D3(BJ), 0.28 eV (33%) in rev-vdW-DF2, 0.48 eV (56%) in RPBE. Of 5 differences over 0.3 eV between those cases, r²SCAN+rVV10 had the right sign in 3, and was off by 0.45 eV (55%) on average. One reference was measured in supercritical CO₂, and one is our slope through two measured rates. No barrier of a metal precursor, or on a nitride, was checked. As a rough test of energies, one molecule's ligand exchanges in r²SCAN+rVV10 released this share of a whole cycle's measured heat, which includes the film's condensation: 72% for Al₂O₃. These checks, and any counts of repeated searches, are from calculations in our DFT code, another code. On our DFT code's structures for 81 cases, VASP's barriers and energies differed from that code's by a mean 0.016 eV in r²SCAN+rVV10 (1.4% of their mean size), by 0.009 eV or less in HSE06-D3(BJ) and RPBE (under 1%), and by 0.031 eV in rev-vdW-DF2 (3%). In the 38 quickest of 64 cases that were repeated whole, r²SCAN+rVV10's values differed by a median 0.013 eV (1%). But three of those searches ended with another path or site, and had values up to fourfold, or 1.5 eV, apart. RPBE has no dispersion term, so can put a state that dispersion binds, as it does a large adsorbed molecule, far too high. The methods' agreement is therefore also counted without it."], "members": [{"member": "NMe₂ (monomer)", "note": "Its own record lists a doubt. Its largest rise ends at a product far above its lowest.", "r²SCAN+rVV10": -1.47, "HSE06-D3(BJ)": -1.63, "rev-vdW-DF2": -1.3, "RPBE": -0.44}, {"member": "iBu", "note": "Its own record lists a doubt.", "r²SCAN+rVV10": -2.65, "HSE06-D3(BJ)": -2.75, "rev-vdW-DF2": -2.45, "RPBE": -1.46}], "agreement": {"margin": 0.03, "all methods but RPBE": {"on_each_member's_sign": {"agree": 2, "disagree": 0}, "on_each_pair's_order": {"agree": 1, "disagree": 0}}, "all methods": {"on_each_member's_sign": {"agree": 2, "disagree": 0}, "on_each_pair's_order": {"agree": 1, "disagree": 0}}, "HSE06-D3(BJ) against r²SCAN+rVV10": {"on_each_member's_sign": {"agree": 2, "disagree": 0}, "on_each_pair's_order": {"agree": 1, "disagree": 0}, "mean_difference": -0.13, "mean_absolute_difference_as_percent_of_the_mean_size": 6.3, "mean_absolute_difference_in_changes_between_members_as_percent_of_their_mean_size": 5.1}, "rev-vdW-DF2 against r²SCAN+rVV10": {"on_each_member's_sign": {"agree": 2, "disagree": 0}, "on_each_pair's_order": {"agree": 1, "disagree": 0}, "mean_difference": 0.185, "mean_absolute_difference_as_percent_of_the_mean_size": 9.0, "mean_absolute_difference_in_changes_between_members_as_percent_of_their_mean_size": 2.5}, "RPBE against r²SCAN+rVV10": {"on_each_member's_sign": {"agree": 2, "disagree": 0}, "on_each_pair's_order": {"agree": 1, "disagree": 0}, "mean_difference": 1.11, "mean_absolute_difference_as_percent_of_the_mean_size": 53.9, "mean_absolute_difference_in_changes_between_members_as_percent_of_their_mean_size": 13.6}}}]}